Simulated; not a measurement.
{"formula": "ScHf2Al2", "space_group": "P4/mbm", "property": "Bader charges", "method": {"name": "r²SCAN, with Bader's analysis of the density", "program": "our DFT code", "known_error": "In our tests on over 100 crystals, our DFT code's and VASP's mean charges of an element differed by 0.01 e in the median, and by about 0.3 e at most, in perchlorates, where our DFT code's match a calculation with all the electrons."}, "notes": ["A Bader charge is not an oxidation state: in a salt it's usually smaller, and in an alloy it also counts how the atoms share the space.", "Our own script averages the atoms' charges, and gives any maximum of the density on a bond between two like atoms of a non-metal or metalloid to those atoms.", "Electrons between the atoms, as in an electride, count as an atom's unless the density has a maximum there.", "The values leave out spin–orbit coupling."], "caution": "The crystal's structure or ground state is in some doubt; see the notes after the results.", "structure": {"cell": {"a": 7.681, "c": 3.407}, "sites": [["Sc", "2a", 0, 0, 0], ["Hf", "4h", 0.1757, 0.6757, 0.5], ["Al", "4g", 0.379, 0.879, 0]], "relaxed_in": "r²SCAN", "starting_structure": "a calculated one from the Alexandria database"}, "values": {"mean_charges_e": {"Sc": 1.35, "Hf": 0.58, "Al": -1.26}, "mean_basin_volumes_Å3": {"Sc": 13.3, "Hf": 20.9, "Al": 22.7}}, "ground_state": {"method": "r²SCAN", "program": "our DFT code", "energy_above_hull_meV_per_atom": 85, "magnetic_order": "ferromagnetic", "kind_of_order_is_decided_in_this_method": false}, "notes_on_the_results": {"notes": ["The remaining notes are on the crystal's structure and ground state.", "The magnetic order is undecided, since a rougher run with opposed spins, which are slight within the atomic spheres, ended near or below parallel spins and wasn't followed up. DFT often gives a metal weak moments that the real one lacks, so this one's may not be real."]}, "run_times": {"this_property": ["Our DFT code, r²SCAN single point with Bader charges (10 atoms, 450 k-points, spin-polarised): 34 s on 16 vCPUs (Intel Xeon)."]}}